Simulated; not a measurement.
{"formula": "CaPtZn2Si", "space_group": "Imm2", "property": "Bader charges", "method": {"name": "r²SCAN, with Bader's analysis of the density", "program": "our DFT code", "known_error": "In our tests on over 100 crystals, our DFT code's and VASP's mean charges of an element differed by 0.01 e in the median, and by about 0.3 e at most, in perchlorates, where our DFT code's match a calculation with all the electrons."}, "notes": ["Sites are numbered by element in the order of the structure's list, and are given only where an element's atoms differ by 0.05 e or more.", "A Bader charge is not an oxidation state: in a salt it's usually smaller, and in an alloy it also counts how the atoms share the space.", "Our own script averages the atoms' charges, and gives any maximum of the density on a bond between two like atoms of a non-metal or metalloid to those atoms.", "Electrons between the atoms, as in an electride, count as an atom's unless the density has a maximum there.", "The values leave out spin–orbit coupling."], "structure": {"cell": {"a": 4.098, "b": 4.148, "c": 10.474}, "sites": [["Ca", "2a", 0, 0, 0], ["Pt", "2b", 0, 0.5, 0.239], ["Zn", "2a", 0, 0, 0.3876], ["Zn", "2b", 0, 0.5, 0.7481], ["Si", "2a", 0, 0, 0.6199]], "relaxed_in": "r²SCAN", "starting_structure": "a calculated one from the Alexandria database"}, "values": {"mean_charges_e": {"Ca": 1.42, "Pt": -1.5, "Zn": 0.0, "Si": 0.09}, "charges_of_unlike_sites_e": {"Zn1": -0.12, "Zn2": 0.11}, "mean_basin_volumes_Å3": {"Ca": 13.6, "Pt": 25.6, "Zn": 16.1, "Si": 17.6}}, "ground_state": {"method": "r²SCAN", "program": "our DFT code", "energy_above_hull_meV_per_atom": 89, "magnetic_order": "none"}, "run_times": {"this_property": ["Our DFT code, r²SCAN single point with Bader charges (5 atoms, 960 k-points): 37 s on 4 vCPUs (Intel Xeon)."]}}